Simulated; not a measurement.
{"formula": "Cu2CdSiTe2S2", "space_group": "Fmm2", "property": "point defect", "of": {"defect": "S vacancy"}, "method": {"name": "r²SCAN supercell at one k-point, searched from several starting structures in PBEsol, corrected for its size, and set against HSE06's band edges", "program": "VASP 6.6.1, with our DFT code for the band edges and the permittivity, and pydefect 0.10.1 for the correction", "known_error": "Seven anion vacancies' levels were 0.6 eV from measured ones on average; formation energies were 0.5 eV off for Schottky and Frenkel pairs, nearly all in halides, and a like calculation of neutral oxygen vacancies was 0.8 eV off."}, "notes": ["Charges from +2 to 0 were calculated, in a supercell of 48 atoms whose images lie 10.7 Å apart. There, at one mean-value k-point, away from Γ, VASP relaxed seven defect structures with PBEsol, and then, with r²SCAN, the best at each charge that the defect held. A relaxation stops, often at its first step in the second functional, once it is predicted to gain under 4 meV more in the first or 8 meV in the second, and that gain is counted. One that runs out of steps may have up to 50 meV left. The size correction (after Kumagai and Oba) uses a static permittivity of 10.9 to 12.3 by axis.", "Only the nearest neighbours are listed, so longer bonds may be left out.", "The remaining notes are on the crystal's structure and ground state.", "r²SCAN puts Cu's and Ag's filled d levels too high, so such a compound's gap is typically 0.6 to 1.1 eV too narrow, and can close."], "caution": "Some of these results are doubtful; see the notes after them.", "values": {"host_band_gap_eV": 1.17, "stable_charges": [0], "further_charges_may_be_stable": true, "transition_levels": [], "formation_energy_with_fermi_level_at_valence_band_top_eV": {"0": 1.57}, "formation_energy_with_fermi_level_in_mid_gap_eV": 1.57, "growth_for_these_energies": {"favours_the_defect": "most", "chemical_potentials_from_elements_at_0_K_eV": {"S": -1.0}, "in_equilibrium_with": ["the phases into which the crystal would decompose, in its place", "solid Cu₄Si from our own calculations", "solid SiS₂ from the Materials Project", "solid Cu₅Si₂S₇ (structure by analogy)"]}}, "structure": {"cell": {"a": 8.194, "b": 8.265, "c": 11.006}, "sites": [["Cu", "8b", 0.25, 0.25, 0], ["Cd", "4a", 0, 0, 0.2079], ["Si", "4a", 0, 0, 0.7114], ["Te", "8c", 0, 0.231, 0.859], ["S", "8d", 0.2143, 0, 0.5947]], "relaxed_in": "r²SCAN", "starting_structure": "a calculated one from the Open Quantum Materials Database"}, "ground_state": {"method": "r²SCAN", "program": "our DFT code", "energy_above_hull_meV_per_atom": 77, "magnetic_order": "none"}, "notes_on_the_results": {"notes": ["Aligned by the mean electrostatic potential, HSE06's valence-band top lies 0.47 eV below r²SCAN's, and its conduction-band bottom 0.06 eV above r²SCAN's, whose gap is 0.64 eV with the supercell's settings. These values leave out spin–orbit coupling, which narrows the ground state's gap by 0.02 eV. Unless it is said below, a deep level stays put while those edges move, so its depth changes by that edge's shift.", "The defect is neutral at every Fermi level, with no level in the gap.", "At a charge of 0, one Cd atom nearby moves 1.4 Å towards the site, and then has 1 Si at 2.63 Å and 2 Te at 2.95 Å.", "These energies put the crystal 77 meV per atom above its competing phases of other formulas, so it is taken as level with them, which narrows the chemical potentials' range or fixes them.", "No run was made at a negative charge, since the search stops where PBEsol shows no level of the defect's own for more electrons, so such a state isn't ruled out.", "No growth is in equilibrium with so unstable a crystal. Its own atoms' chemical potentials are on average 0.08 eV higher than those that are used, and one element's may be many times that, which would shift the formation energies, but not the levels."]}, "run_times": {"this_property": ["Our DFT code, r²SCAN single point (8 atoms, 4×4×4 k-mesh): 12 s on 4 vCPUs (AMD EPYC).", "Our DFT code, HSE06 single point with band energies (8 atoms, 75 k-points, bands at 1 k-point): 56 s on 16 vCPUs (AMD EPYC).", "Our DFT code, r²SCAN single point with band energies (8 atoms, 5×5×5 k-mesh, bands at 4 k-points): 17 s on 4 vCPUs (AMD EPYC).", "Our DFT code, r²SCAN DFPT Γ-point phonons, permittivity and Born charges with their ground state (8 atoms, 200 k-points, further k-points of its own for the field's response): 84 s on 16 vCPUs (AMD EPYC).", "pydefect, finite-size charge corrections, 4 runs: 2 s each on 4 vCPUs, summing to 8 s.", "Its runs, timed or not, include those on the perfect crystal, and any on an element, but not those behind its hull of competing phases."]}}